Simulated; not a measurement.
{"formula": "Li2SrP2O7", "space_group": "R32", "property": "relaxed structure and formation energy", "method": {"name": "r²SCAN", "program": "dft", "known_error": "On oxides and halides in our tests, it missed measured formation enthalpies by 0.07 eV per atom and volumes by 1% on average. Its competing phases and elements may have used any of our builds. Put on one zero, their energies agreed within 0.13 meV per atom in nine of ten, but about one magnetic run in fifty ended in another state."}, "notes": ["A learned potential took the relaxation's first steps, and DFT finished it. No distortion of lower symmetry was looked for, except any that an order of spins or orbitals brings, so the crystal may be unstable against one.", "The hull is built from a list of measured and predicted phases of these elements, in the same method. Most of those were relaxed by a learned potential and then loosely by DFT, which in a few left the potential's cell as it was.", "A label such as O1 counts that element's sites, in the structure's order.", "The formation energy is relative to bcc Li, fcc Sr (ferromagnetic in r²SCAN, unlike the real metal; the moments lower that metal by about 8 meV per Sr atom), black P (measured enthalpies usually start from red P or else from white P, which lies higher) and O₂ molecules.", "Our list of phases has no other structure of this formula, so none was compared.", "The gap in r²SCAN is typically 20 to 30% too narrow, by our tests."], "values": {"formation_energy_eV_per_atom": -2.702, "energy_above_hull_meV_per_atom": 61, "cohesive_energy_eV_per_atom": 5.34, "band_gap_eV": 5.66, "gap_is_direct": false, "least_direct_gap_eV": 5.7, "density_g_per_cm3": 2.68, "volume_Å3_per_atom": 14.2, "magnetic_order": "none", "dimensions_of_bonding": 3, "is_polar": false, "nearest_neighbours_Å": {"P–O": 1.52, "Li–O": 1.86, "Sr–O": 2.54}, "neighbours": {"Li": "3 O at 1.86 Å [LiO₃, with angles of 116°]", "Sr": "6 O at 2.54 Å [SrO₆ trigonal prism]", "P": "4 O (3 at 1.52 and 1 at 1.59 Å)", "O1": "2 P at 1.59 Å (180° apart)", "O2": "1 P at 1.52 Å, 1 Li at 1.86 Å and 1 Sr at 2.54 Å"}, "shortest_distances_of_other_pairs_Å": {"Li–Sr": 3.59}, "lowest_mixture_of_other_formulas": [{"formula": "Li4P2O7", "space_group": "P2_1/c", "share_of_atoms": 0.542, "formation_energy_eV_per_atom": -2.542, "structure_is_from": "the Materials Project"}, {"formula": "Sr2P2O7", "space_group": "Pnma", "share_of_atoms": 0.458, "formation_energy_eV_per_atom": -3.023, "structure_is_from": "the Materials Project"}], "energy_above_that_mixture_meV_per_atom": 61}, "structure": {"cell": {"a": 5.232, "c": 21.573}, "sites": [["Li", "6c", 0, 0, 0.2433], ["Sr", "3a", 0, 0, 0], ["P", "6c", 0, 0, 0.4263], ["O", "3b", 0, 0, 0.5], ["O", "18f", 0.0243, 0.2901, 0.4064]], "relaxed_in": "r²SCAN", "before_relaxation": {"source": "a calculated one from the Alexandria database", "space_group": "R32", "cell": {"a": 5.303, "c": 21.724}, "sites": [["Li", "6c", 0, 0, 0.2441], ["Sr", "3a", 0, 0, 0], ["P", "6c", 0, 0, 0.4262], ["O", "3b", 0, 0, 0.5], ["O", "18f", 0.021, 0.2875, 0.4064]]}}, "notes_on_the_results": {"notes": ["Through its 3 O, Li shares corners with 3 Sr and 3 P. Through its 6 O, Sr shares corners with 6 Li and 6 P. Through its 4 O, P shares corners with 3 Li, 3 Sr and 1 P (P–O–P 180°).", "No moments survive from a start with parallel spins.", "The band gap is indirect, from a point near k = (0, 0, 0.52) to Γ. At their nearest, the two edges' k-points lie 0.15 Å⁻¹ apart. The least direct gap lies at a point near k = (0, 0, 0.2). Here k is in the reciprocal axes of the conventional cell."]}, "run_times": {"relaxation_and_ground_state": ["The learned potential PET-MAD, first guess at the structure, which DFT may not use (12 atoms): 9 s on 4 vCPUs (AMD EPYC).", "r²SCAN single point, 2 runs (12 atoms): 19 s (245 k-points) and 21 s (108 k-points, spin-polarised) on 4 vCPUs (Intel Xeon).", "r²SCAN relaxation (12 atoms, 108 k-points, 7 steps): 26 s on 4 vCPUs (Intel Xeon).", "r²SCAN single point with band energies, 3 runs (12 atoms, 108 k-points): from 13 s (bands at 10 k-points) to 21 s (bands at 50 k-points) on 4 vCPUs (Intel Xeon), summing to 47 s.", "Together these used 8.1 vCPU-minutes."]}}